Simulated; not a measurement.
{"formula": "CaAu2Bi", "space_group": "Amm2", "property": "electric field gradients and quadrupole couplings", "method": {"name": "r²SCAN", "program": "dft", "known_error": "These runs use's own PAW data, which differ from the ground state's."}, "notes": ["Spin–orbit coupling is left out, which can move the gradients at and beside Au and Bi. In our tests it moved some heavy elements' by next to nothing, and Bi's in Bi₂Se₃ by over half."], "caution": "Some of these results are doubtful; see the notes after them.", "structure": {"cell": {"a": 4.407, "b": 4.085, "c": 10.871}, "sites": [["Ca", "2a", 0, 0, 0], ["Au", "2a", 0, 0, 0.2796], ["Au", "2b", 0.5, 0, 0.4431], ["Bi", "2b", 0.5, 0, 0.7111]], "relaxed_in": "r²SCAN", "starting_structure": "a calculated one from the Open Quantum Materials Database"}, "values": {"sites": {"Ca": {"Vzz_1e21_V_per_m2": -1.03, "asymmetry": 0.32, "isotope": "43Ca", "quadrupole_coupling_size_MHz": 1.01, "highest_NQR_line_MHz": 0.215}, "Au1": {"Vzz_1e21_V_per_m2": -13.0, "asymmetry": 0.04, "isotope": "197Au", "quadrupole_coupling_size_MHz": 173, "highest_NQR_line_MHz": 86.3}, "Au2": {"Vzz_1e21_V_per_m2": 24.8, "asymmetry": 0.03, "isotope": "197Au", "quadrupole_coupling_size_MHz": 328, "highest_NQR_line_MHz": 164}, "Bi": {"Vzz_1e21_V_per_m2": -19.1, "asymmetry": 0.91, "Vzz_axis": "along a", "isotope": "209Bi", "quadrupole_coupling_size_MHz": 195, "highest_NQR_line_MHz": 30.2}}}, "ground_state": {"method": "r²SCAN", "program": "dft", "energy_above_hull_meV_per_atom": 114, "magnetic_order": "none"}, "notes_on_the_results": {"notes": ["The gradients are for atoms at rest. Vzz is the tensor's principal value of largest size. A coupling is the size of eQVzz/h, for the isotope's tabulated quadrupole moment Q (Stone, IAEA, INDC(NDS)-0833, 2021, and for Bi arXiv:2503.19488). A site's number counts its element's sites in the structure's order.", "By Löwdin's projections in the DFT code, Bi's p orbital along the axis of Vzz holds 1.22 electrons, and the two across it 1.13 each on average. These counts move charge from anions to cations, so they compare only between sites with like neighbours, and to about 0.03 electron. In our tests an imbalance of under 0.2 electron followed the gradient poorly.", "The gradient at Au1 and Au2 is less sure than the known error says. Those of linear gold(I) were 11 to 38% too small, and those of square-planar gold(III) up to 1.9 mm/s off, most of all where the measured one is near zero.", "At Ca, Au1 and Au2, a coarser mesh of k-points may change the gradient by up to a quarter, or by 0.04 × 10²¹ V/m² where it is small.", "Where the asymmetry is near 1, Vzz's sign and axis say little."]}, "run_times": {"this_property": ["r²SCAN single point with electric field gradients (4 atoms, 10,880 k-points): 3.6 min on 4 vCPUs (Intel Xeon).", "r²SCAN single point with electric field gradients on a coarser k-mesh as a check (4 atoms, 4,200 k-points): 77 s on 4 vCPUs (Intel Xeon).", "r²SCAN single point (4 atoms, 2,112 k-points): 89 s on 4 vCPUs (Intel Xeon).", "Together these used 25 vCPU-minutes."]}}